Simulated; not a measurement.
{"formula": "Sr3ZnTa2O9", "space_group": "P-3m1", "property": "surface energy and band edges", "of": {"face": "(1 0 -1 1)", "terminations": ["half a plane of ZnO2, with SrO at 0.68 Å beneath it as cut", "half a plane of ZnO2, with SrO at 0.68 Å beneath it as cut"]}, "method": {"name": "r²SCAN on a slab, with HSE06 for the band edges that are marked so", "program": "dft", "known_error": "In our tests on ten faces, ionisation energies were on average 0.4 eV off in HSE06 and 0.8 in r²SCAN, and up to 1.1 and 1.7 too low (MgO), and seven faces' affinities 0.3 and 0.4 eV off on average, and up to 0.9 and 1.2; the surface energy is untested."}, "notes": ["The band edges are the crystal's own, and leave out the face's states in the gap, which either side may hold.", "The cut leaves half of one plane on each side, and a face that ends in a whole plane can have very different values.", "The cut breaks 24.8 Sr–O (2.82 to 2.88 Å), 6.2 Zn–O (2.06 Å) and 4.1 Ta–O (2.05 Å) bonds per nm², for the two new faces together.", "The slab's two sides end in the same planes, but their atoms may lie differently, so its energy and stress are their means, and any pair of numbers has one for each.", "The slab is bare and stoichiometric. A learned potential (PET-OMat) chose its cut and starting positions, from which r²SCAN relaxed it, with its middle held. A reconstruction may have been missed.", "The remaining notes are on the crystal's structure and ground state.", "In a wide-gap oxide of Ti, V, Nb, Ta, Mo or W, the gap in r²SCAN is typically 0 to 15% below the measured edge of absorption, by our tests.", "With spin–orbit coupling a gap in r²SCAN is usually too narrow, so it needn't be nearer the real one than the gap without."], "caution": "Some of these results are doubtful; see the notes after them.", "structure": {"cell": {"a": 5.667, "c": 6.979}, "sites": [["Sr", "1a", 0, 0, 0], ["Sr", "2d", "1/3", "2/3", 0.3399], ["Zn", "1b", 0, 0, 0.5], ["Ta", "2d", "1/3", "2/3", 0.8228], ["O", "3e", 0.5, 0, 0], ["O", "6i", 0.1699, 0.8301, 0.6738]], "relaxed_in": "r²SCAN", "starting_structure": "a calculated one from the Materials Project", "slab": {"atoms": 150, "thickness_A": 20.1, "surface_cell": {"a": 8.99, "b": 11.34, "gamma": 108.4}}}, "values": {"mean_surface_energy_J_per_m2": 1.12, "ionisation_energy_eV": [5.88, 5.91], "electron_affinity_eV": [1.99, 2.03], "ionisation_energy_hse06_eV": [6.68, 6.71], "electron_affinity_hse06_eV": [1.68, 1.71], "filled_surface_states_above_valence_top_eV": 0.11, "empty_surface_states_below_conduction_bottom_eV": 0.15, "mean_tensile_surface_stress_averaged_over_directions_N_per_m": 0.3, "outer_atoms_move_out_from_slab_middle_A": [{"O": -0.51, "Zn": -0.56}, {"O": -0.51, "Zn": -0.54}]}, "ground_state": {"method": "r²SCAN", "program": "dft", "energy_above_hull_meV_per_atom": 0, "magnetic_order": "none"}, "notes_on_the_results": {"notes": ["Relaxing moves O atoms by up to 1.1 Å, so the values are of a face that has rearranged, and may no longer end as it was cut.", "Relaxed in a learned potential, the crystal itself gains a little by distorting, which may have lowered this surface energy by up to 0.09 J/m².", "The values leave out spin–orbit coupling, which takes the crystal's gap from 3.89 to 3.73 eV, and can move both band edges."]}, "run_times": {"this_property": ["The learned potential PET-OMat, first guess at the structure, which DFT may not use (15 atoms): 7 s on 4 vCPUs (Intel Xeon).", "The learned potential PET-OMat, screening and relaxations of candidate slabs, 3 runs (at most 128 atoms): from 4.1 min (1 face) to 13 min (13 faces) on 16 vCPUs, summing to 21 min.", "r²SCAN single point, 14 runs: from 10 s (30 atoms, 48 k-points) to 2.5 min (150 atoms, 6 k-points, cell with vacuum) on 16 vCPUs (AMD EPYC), summing to 15 min.", "r²SCAN single point, 3 runs (30 atoms): from 19 s (30 k-points) to 30 s (48 k-points) on 4 vCPUs (AMD EPYC), summing to 69 s.", "r²SCAN relaxation in a fixed cell, 8 runs (cell with vacuum): from 35 s (60 atoms, 6 k-points, 9 steps) to 3.9 min (150 atoms, 6 k-points, 11 steps) on 16 vCPUs (AMD EPYC), summing to 14 min.", "r²SCAN single point with band energies, 4 runs (cell with vacuum): from 74 s (90 atoms, 12 k-points, bands at 18 k-points) to 5.7 min (150 atoms, 6 k-points, bands at 17 k-points) on 16 vCPUs (AMD EPYC), summing to 17 min.", "r²SCAN single point with band energies (15 atoms, 36 k-points, bands at 1 k-point): 6 s on 4 vCPUs (AMD EPYC).", "HSE06 single point with band energies (15 atoms, 36 k-points, bands at 4 k-points): 18 s on 16 vCPUs (AMD EPYC).", "HSE06 single point, 3 runs (cell with vacuum): from 91 s (60 atoms, 6 k-points) to 3.1 min (90 atoms, 4 k-points) on 16 vCPUs (AMD EPYC), summing to 7.5 min.", "Together these used 20 vCPU-hours.", "These runs were for 4 cuts of its faces together."]}}